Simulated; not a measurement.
{"what": "the Si 2p XPS line, atom by atom", "series": ["the Si 2p line in this stack, by the atom's bonds and depth, with typical atoms of the commonest and the most unlike bondings", "the Si 2p line of a film, from that of the Si beside it, by the film", "the Si 2p line of Si in each bonding at an interface, from that of the Si there, by the stack"], "stack": "Al-doped HfO₂/SiO₂ on Si(001)", "model": "The clean cell has 290 atoms and is 10.9 × 10.9 Å in the plane. It repeats 16 Å of Si, 6 Å of amorphous SiO₂, 11 Å of amorphous HfO₂ and 5 Å of amorphous SiO₂, with no vacuum. The cell is a periodic stack of 16 Å of Si(001), at its own r²SCAN lattice in the plane, and 11 Å of amorphous HfO₂, of about 9.2 g/cm³, with 6 Å of amorphous SiO₂ between them on each side. Two Al atoms (1.7×10¹⁴ cm⁻²) lie at each interface of the SiO₂ with the HfO₂, as a dipole layer. The channel's two faces have 24 Si–O and 4 Si–H bonds, and 2 Si–Si between their own atoms. The film has just enough oxygen to close every shell. The learned potentials NEP89 and PET-MAD melted the film and cooled it over about 160 ps, with restraints that kept the faces' chosen bonds, the layers and a small dipole, and kept it from crystallising. It was chosen from several such quenches for a clean gap and a weak field in the channel, in r²SCAN. r²SCAN made and undid 24 defects in it, to let it settle, and relaxed its atoms and its period. A real interface has many local structures, and this is only one model.", "method": "XPS binding energies by ΔSCF in VASP 6.6.1, with plane waves to 420 eV and PAW potentials, in the screened hybrid HSE06, the meta-GGA r²SCAN and the GGA PBEsol, each self-consistent. A binding energy is the total energy with one core electron taken from one atom, less the ground state's, with the atoms held. The valence electrons relax about the hole. The hole is spherical and has no spin, and the other core electrons are frozen, so there are no multiplets, spin–orbit splittings, satellites or widths. The structures were relaxed beforehand in our DFT code's HSE06. The runs have the one k-point (¼, ¼, ¼). The electron leaves the cell, and the hole's periodic images are removed by this study's own solution of Komsa and Pasquarello's model, with the layers' calculated optical permittivities. That leaves a lone hole at its nearest interface, with the thick layer on each side going on for ever, and with any layer of under 8.5 Å between them as it is. No layer has free carriers. The PAW files are Al_GW, H, Hf_sv_GW, O and Si_GW. VASP's warning from BRMIX comes once, as a charged cell's run starts from neutral atoms' densities, and is harmless there. Where mixing didn't settle, a run went on by direct minimisation, and any error from FEXCP is that first try's.", "known_errors": "Against measurements, this study's HSE06 values (r²SCAN's at metals) were off on average by 0.32 eV (28.4%) in 55 shifts of atoms at interfaces or defects (with the right sign in 50 of the 51 of 0.3 eV or more), 0.33 eV (12.1%) in 16 shifts between layers (with the right sign in 16 of the 16 of 0.3 eV or more) and 0.42 eV (42% of a typical shift of 1 eV) in 38 lines counted from another element's or from a metal's Fermi level. Our marks are 25% with nine right signs in ten for each of the first two groups, and 0.5 eV for the third. By those, the first misses. Without GeO₂'s values, whose miss led us to change Ge's PAW file, the first group was 0.29 eV (26.6%) off, and the first misses. 49 more measured values have no calculated one. A measured peak's assignment to a bonding is itself often inferred, and some were measured on another shell, as Ga's and Ge's 3d. Of the shifts in the first two groups, Si's 36 were 0.20 eV (10.8%) off. As a test of the frozen core, HSE06's shifts between gas molecules were set against all-electron ΔSCF in PySCF: Si 2p was, on average over 5 shifts, 0.26 eV (12%) too large. In r²SCAN, a cell of twice the area moved six shifts in three clean stacks by up to 0.04 eV (4% of a shift of 1 eV), and a 4 × 4 mesh of k-points by up to 0.01. A shift between two layers includes this model's interface dipole. Its error can only be judged from the band offsets, which have the functional's own error too.", "conventions": "A shift is positive where the binding energy is higher, and counts from a layer's mean line in the clean stack: Si 2p from that of the Si. A mean line is that of the layer's regular inner atoms, with their mean initial state and the mean screening of up to three of them. A shift's initial-state part is that of the core's Kohn–Sham level in the ground state, and its final-state part is the rest, which comes from how the hole is screened. Each binding energy is calculated as a difference from the same line in a gas, and put on an absolute scale by the measured Si 2p at 107.3 eV in SiH₄ (as given in Ozaki, arXiv:1607.05544, 2016). A shift uses no measured value. The valence edge of Si is its bulk's, at the layer's middle in the clean stack, in each functional's own bands, and a crystal's includes spin–orbit coupling. Its distance from this cell's last filled level is our DFT code's, with r²SCAN's for PBEsol. A measurement from the Fermi level is higher by that level's height over the edge. An IAO charge is an atom's charge in our DFT code's intrinsic atomic orbitals, in HSE06, without the hole. Atoms keep their numbers in the clean stack. A depth counts from the plane that divides two layers, which an interface's own atoms can lie on either side of. Interface 1 is the upper (001) face of Si under SiO₂. Interface 2 is the first interface of SiO₂ with HfO₂. Interface 3 is the second interface of SiO₂ with HfO₂. Interface 4 is the lower (001) face of Si under SiO₂.", "mean_lines": [{"line": "Si 2p", "layer": "Si", "inner_atoms": 64, "of_which_a_hole_counts_in_the_mean": 1, "shift_eV": "the zero", "Si 2p binding energy from the valence edge of Si, eV": {"HSE06": 99.14, "r²SCAN": 99.28, "PBEsol": 99.59}, "standard_deviation_of_their_initial_state_shifts_in_PBEsol_eV": 0.08, "slope_of_the_layer's_initial_state_shifts_along_z_in_PBEsol_eV_per_nm": -0.09, "part of the line that is screening by the other layers, in the continuum model, eV": 0.02}, {"line": "Si 2p", "layer": "amorphous SiO₂ between interfaces 1 and 2", "inner_atoms": 9, "of_which_a_hole_counts_in_the_mean": 3, "shift_eV": {"HSE06": 3.48, "r²SCAN": 3.59, "PBEsol": 3.23}, "Si 2p binding energy from the valence edge of Si, eV": {"HSE06": 102.62, "r²SCAN": 102.87, "PBEsol": 102.82}, "standard_deviation_of_their_initial_state_shifts_in_PBEsol_eV": 0.15, "slope_of_the_layer's_initial_state_shifts_along_z_in_PBEsol_eV_per_nm": 0.28, "part of the line that is screening by the other layers, in the continuum model, eV": -0.55}, {"line": "Si 2p", "layer": "amorphous SiO₂ between interfaces 3 and 4", "inner_atoms": 11, "of_which_a_hole_counts_in_the_mean": 3, "shift_eV": {"HSE06": 4.02, "r²SCAN": 4.1, "PBEsol": 3.7}, "Si 2p binding energy from the valence edge of Si, eV": {"HSE06": 103.16, "r²SCAN": 103.38, "PBEsol": 103.29}, "standard_deviation_of_their_initial_state_shifts_in_PBEsol_eV": 0.36, "slope_of_the_layer's_initial_state_shifts_along_z_in_PBEsol_eV_per_nm": -0.41, "part of the line that is screening by the other layers, in the continuum model, eV": -0.6}], "atoms_with_a_hole": [{"atom": "Si82", "place": "1.8 Å into the Si from interface 1", "bonds_angstrom": {"Si90": 2.331, "Si77": 2.359, "Si74": 2.365, "Si93": 2.368}, "iao_charge": -0.15, "Si 2p shift, eV": {"HSE06": -0.24, "r²SCAN": -0.24, "PBEsol": -0.22}, "parts_of_PBEsol's_shift_eV": {"initial_state": -0.35, "final_state": 0.13}}, {"atom": "Si95", "place": "0.6 Å into the Si from interface 1", "bonds_angstrom": {"O106": 1.64, "Si85": 2.349, "Si84": 2.379, "Si96": 2.393}, "iao_charge": 0.59, "Si 2p shift, eV": {"HSE06": 0.95, "r²SCAN": 0.97, "PBEsol": 0.86}, "parts_of_PBEsol's_shift_eV": {"initial_state": 0.54, "final_state": 0.32}}, {"atom": "Si90", "place": "0.6 Å into the Si from interface 1", "bonds_angstrom": {"H101": 1.483, "O97": 1.642, "Si81": 2.329, "Si82": 2.331}, "iao_charge": 0.69, "Si 2p shift, eV": {"HSE06": 0.88, "r²SCAN": 0.94, "PBEsol": 0.8}, "parts_of_PBEsol's_shift_eV": {"initial_state": 0.17, "final_state": 0.63}}, {"atom": "Si89", "place": "0.5 Å into the Si from interface 1", "bonds_angstrom": {"O97": 1.629, "O100": 1.636, "Si83": 2.349, "Si86": 2.378}, "iao_charge": 1.07, "Si 2p shift, eV": {"HSE06": 1.66, "r²SCAN": 1.71, "PBEsol": 1.52}, "parts_of_PBEsol's_shift_eV": {"initial_state": 0.84, "final_state": 0.68}}, {"atom": "Si257", "place": "1.7 Å into the amorphous SiO₂ from interface 1", "bonds_angstrom": {"O102": 1.604, "O228": 1.608, "O264": 1.612, "O103": 1.617}, "iao_charge": 1.84, "Si 2p shift, eV": {"HSE06": 3.55, "r²SCAN": 3.67, "PBEsol": 3.3}, "parts_of_PBEsol's_shift_eV": {"initial_state": 1.37, "final_state": 1.93}}, {"atom": "Si145", "place": "2.9 Å into the amorphous SiO₂ from interface 2", "bonds_angstrom": {"O264": 1.608, "O121": 1.609, "O210": 1.613, "O253": 1.618}, "iao_charge": 1.82, "Si 2p shift, eV": {"HSE06": 3.48, "r²SCAN": 3.58, "PBEsol": 3.23}, "parts_of_PBEsol's_shift_eV": {"initial_state": 1.2, "final_state": 2.03}}, {"atom": "Si266", "place": "2.4 Å into the amorphous SiO₂ from interface 2", "bonds_angstrom": {"O248": 1.6, "O289": 1.612, "O237": 1.614, "O121": 1.633}, "iao_charge": 1.83, "Si 2p shift, eV": {"HSE06": 3.5, "r²SCAN": 3.61, "PBEsol": 3.25}, "parts_of_PBEsol's_shift_eV": {"initial_state": 1.1, "final_state": 2.15}}, {"atom": "Si263", "place": "1.2 Å into the amorphous SiO₂ from interface 3", "bonds_angstrom": {"O226": 1.571, "O194": 1.628, "O158": 1.652, "O277": 1.689}, "iao_charge": 1.76, "Si 2p shift, eV": {"HSE06": 3.93, "r²SCAN": 3.99, "PBEsol": 3.59}, "parts_of_PBEsol's_shift_eV": {"initial_state": 1.57, "final_state": 2.02}}, {"atom": "Si183", "place": "1.4 Å into the amorphous SiO₂ from interface 3", "bonds_angstrom": {"O178": 1.604, "O194": 1.632, "O186": 1.639, "O244": 1.676}, "iao_charge": 1.8, "Si 2p shift, eV": {"HSE06": 4.49, "r²SCAN": 4.56, "PBEsol": 4.13}, "parts_of_PBEsol's_shift_eV": {"initial_state": 2.04, "final_state": 2.09}}, {"atom": "Si146", "place": "1.4 Å into the amorphous SiO₂ from interface 4", "bonds_angstrom": {"O209": 1.591, "O117": 1.598, "O112": 1.6, "O283": 1.607}, "iao_charge": 1.84, "Si 2p shift, eV": {"HSE06": 3.45, "r²SCAN": 3.55, "PBEsol": 3.17}, "parts_of_PBEsol's_shift_eV": {"initial_state": 1.27, "final_state": 1.9}}, {"atom": "Si4", "place": "0.6 Å into the Si from interface 4", "bonds_angstrom": {"H114": 1.477, "Si15": 2.331, "Si10": 2.332, "Si5": 2.38}, "iao_charge": 0.06, "Si 2p shift, eV": {"HSE06": -0.06, "r²SCAN": -0.04, "PBEsol": -0.09}, "parts_of_PBEsol's_shift_eV": {"initial_state": -0.32, "final_state": 0.23}}, {"atom": "Si41", "place": "7.2 Å into the Si from interface 4", "bonds_angstrom": {"Si38": 2.352, "Si33": 2.352, "Si54": 2.355, "Si49": 2.363}, "iao_charge": 0.0, "Si 2p shift, eV": {"HSE06": 0.01, "r²SCAN": 0.0, "PBEsol": 0.0}, "parts_of_PBEsol's_shift_eV": {"initial_state": 0.0, "final_state": 0.0}}], "agreement_of_the_functionals_on_those_shifts": {"margin": 0.1, "all methods": {"on_each_atom's_sign": {"agree": 10, "disagree": 0, "too_close_to_tell": 2}, "on_each_pair's_order": {"agree": 58, "disagree": 0, "too_close_to_tell": 8}}, "r²SCAN against HSE06": {"on_each_atom's_sign": {"agree": 10, "disagree": 0, "too_close_to_tell": 2}, "on_each_pair's_order": {"agree": 58, "disagree": 0, "too_close_to_tell": 8}, "mean_difference": 0.0583, "mean_absolute_difference_as_percent_of_the_mean_size": 2.7, "mean_absolute_difference_in_changes_between_atoms_as_percent_of_their_mean_size": 2.5}, "PBEsol against HSE06": {"on_each_atom's_sign": {"agree": 10, "disagree": 0, "too_close_to_tell": 2}, "on_each_pair's_order": {"agree": 58, "disagree": 0, "too_close_to_tell": 8}, "mean_difference": -0.172, "mean_absolute_difference_as_percent_of_the_mean_size": 8.0, "mean_absolute_difference_in_changes_between_atoms_as_percent_of_their_mean_size": 7.6}}, "PBEsol's initial-state shifts of all the Si atoms, with no hole": [{"layer": "Si", "bonded_to": "two Si, one H and one O", "atoms": 2, "mean_eV": 0.3, "range_eV": [0.17, 0.44]}, {"layer": "Si", "bonded_to": "three Si and one H", "atoms": 2, "mean_eV": -0.32, "range_eV": [-0.32, -0.32]}, {"layer": "Si", "bonded_to": "two O and two Si", "atoms": 10, "mean_eV": 0.89, "range_eV": [0.7, 1.31]}, {"layer": "Si", "bonded_to": "three Si and one O", "atoms": 2, "mean_eV": 0.56, "range_eV": [0.54, 0.57]}, {"layer": "Si", "bonded_to": "four Si", "atoms": 80, "mean_eV": -0.05, "range_eV": [-0.54, 0.23]}, {"layer": "amorphous SiO₂ between interfaces 1 and 2", "bonded_to": "four O", "atoms": 13, "mean_eV": 1.32, "range_eV": [0.91, 1.79]}, {"layer": "amorphous SiO₂ between interfaces 3 and 4", "bonded_to": "four O", "atoms": 13, "mean_eV": 1.7, "range_eV": [1.08, 2.33]}], "median minutes for one hole on 32 CPUs, with each functional starting from the last one's orbitals": {"PBEsol": 8.0, "r²SCAN": 8.7, "HSE06": 52.8}, "run_times": ["single points of the ground state in VASP, in PBEsol, then r²SCAN, then HSE06 (290 atoms): 4,934 s on 32 vCPUs (AMD EPYC).", "single points with a core hole in VASP, in PBEsol, then r²SCAN, then HSE06, 12 runs (290 atoms): 2,693 to 5,494 s each on 32 vCPUs (AMD EPYC, Intel Xeon)."]}